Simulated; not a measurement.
{"formula": "TaWPd6", "space_group": "Pmm2", "property": "Bader charges", "method": {"name": "r²SCAN, with Bader's analysis of the density", "program": "our DFT code", "known_error": "In our tests on over 100 crystals, our DFT code's and VASP's mean charges of an element differed by 0.01 e in the median, and by about 0.3 e at most, in perchlorates, where our DFT code's match a calculation with all the electrons."}, "notes": ["A Bader charge is not an oxidation state: in a salt it's usually smaller, and in an alloy it also counts how the atoms share the space.", "Our own script averages the atoms' charges, and gives any maximum of the density on a bond between two like atoms of a non-metal or metalloid to those atoms.", "Electrons between the atoms, as in an electride, count as an atom's unless the density has a maximum there.", "The values leave out spin–orbit coupling."], "values": {"mean_charges_e": {"Ta": 1.63, "W": 1.11, "Pd": -0.46}, "mean_basin_volumes_Å3": {"Ta": 12.8, "W": 14.2, "Pd": 15.5}}, "structure": {"cell": {"a": 4.56, "b": 5.446, "c": 4.833}, "sites": [["Ta", "1a", 0, 0, 0], ["W", "1d", 0.5, 0.5, 0.3148], ["Pd", "1b", 0, 0.5, 0.0087], ["Pd", "1c", 0.5, 0, 0.3145], ["Pd", "2g", 0, 0.2524, 0.495], ["Pd", "2h", 0.5, 0.2525, 0.8203]], "relaxed_in": "r²SCAN", "starting_structure": "a calculated one from the Open Quantum Materials Database"}, "ground_state": {"method": "r²SCAN", "program": "our DFT code", "energy_above_hull_meV_per_atom": 75, "magnetic_order": "none"}, "run_times": {"this_property": ["Our DFT code, r²SCAN single point with Bader charges (8 atoms, 700 k-points): 48 s on 4 vCPUs (AMD EPYC)."]}}